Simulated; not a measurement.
{"property": "hyperfine couplings of a paramagnetic defect, as ESR and ENDOR would see them", "host": "cubic BN", "formula": "BN", "defect": "an interstitial H next to an interstitial H", "symbol": "H_i–H_i", "charge": 1, "spin_S": "1/2", "method": "Every coupling is calculated by DFT, and not measured, in the plane-wave PAW program VASP 6.6.1 (a patched build), with the tensors as in Szász, Hornos, Marsman and Gali (Phys. Rev. B 88, 075202). Each is under its method's name: the screened hybrid HSE06; DD-PBE0, an unscreened hybrid with a share of 1/ε∞ = 0.224 of exact exchange (with ε∞ from r²SCAN in our DFT code); the meta-GGA r²SCAN; or the GGA PBEsol. With less exact exchange a trapped carrier tends to spread further. The cell has 216 sites, on r²SCAN's lattice from our DFT code, with the Γ point alone, a cutoff of 400 eV and the PAW files B, H and N. The starting structure and the spin came from an earlier search over sites, shapes and spins, in r²SCAN and HSE06 in our DFT code. HSE06 relaxed it at that spin, aiming at forces under 0.05 eV/Å. Each method was then made self-consistent at that one structure and spin, from HSE06's orbitals. The contact term includes VASP's perturbative term for the core's polarisation at B and N, which VASP finds with a GGA's potential in every method. The calculation is scalar-relativistic, with no spin–orbit coupling, and so has no g shift and no orbital term. It has no vibrations either. Nuclear spins, moments and abundances are from EasySpin's table, after Stone (IAEA INDC(NDS)-0658 and 0650).", "lab_check": "For nuclei other than transition-metal guests' own, the method passed its check against 73 measured couplings of 45 centres: HSE06's median error in a coupling's size was 7%, with 65 within 30%. DD-PBE0's was 7%, r²SCAN's 10% and PBEsol's 19%. HSE06's median error in 16 measured quadrupole couplings' sizes was 8%, and 58 of 71 centres had the point group of their source's model. Signs weren't checked, and many of the measured values were read from abstracts or from others' tables. Another 8 measured centres have no finished calculation.", "known_error": "In tests in HSE06 on a few centres, the largest coupling of the atom with the most spin changed by up to 7% in a cell twice as large (5 centres, in SiC, AlN, Si₃N₄ and HfO₂), by up to 3% with a higher cutoff and finer grids (9 centres), and by under 1% when relaxed further (10). In the first two of those tests, weaker couplings changed by up to 11% and 6%. All of those were at the Γ point. For five more centres in smaller cells of InGaZnO₄, In₂O₃ and ZnO, three of them at a mean-value point, the higher cutoff and finer grids changed none by over 4%. In narrower gaps the spin reaches further, and the errors are larger: for Se⁺ in Si, in PBEsol, 512 sites on a mesh changed the nearest Si's coupling by about 20%, and a weaker one by over a factor of two. Each PAW file was tested on a few small radicals or free ions, against all-electron X2C in PySCF in the same functional, with the coupling's operator by our own code. Each isotope below has VASP's error in a for the worst test with s-like spin, and for the worst with pure p or d spin, whose a comes from polarisation alone, where there was such a test. Those errors are percentages of the all-electron HSE06 value, and a positive one lies on the side away from zero. With p or d spin, much of r²SCAN's and PBEsol's difference from HSE06 in a is this error in the core's treatment, so b and the atoms' spins compare the functionals more fairly. The field gradients weren't tested in that way. Quadrupole couplings of B, Zn, Ga, Ge and In may be somewhat off. Searching 61 defects again, with three times the random moves, found a lower state at 7 of their 183 stable charges (4%).", "definitions": "Couplings are for H = S·A·I, with the state's whole spin S, and include the sign of the isotope's magnetic moment. The isotropic part a is the contact term. The axial part b is half of the dipolar principal value of largest size, so an axial tensor has a + 2b along its axis and a − b across it. At g = 2, 28.0 MHz splits a line by 1 mT. Vzz is the electric field gradient's principal value of largest size, and η is |Vxx − Vyy|/|Vzz|. In the methods other than HSE06, b and Vzz are from the principal values whose axes lie nearest to HSE06's. An atom's spin is the net spin, in electrons, of all the space that is nearer to it than to any other atom, so a vacancy's is shared among its neighbours. The parts by angular momentum are those within its PAW sphere, which misses much of a diffuse orbital and can take in some of a neighbour's. Places are in Å from the defect's middle. They and the axes are in the Cartesian frame of the primitive cell below. A small v is a vacancy.", "notes": ["In the search this charge was never the lowest, at any Fermi level in the gap, so it would be seen only out of equilibrium, as after light or irradiation."], "structure_in_HSE06": {"in_words": "One H lies between the sites, with 4 B at 1.31 to 1.57 Å. One H lies between the sites, with 1 N at 0.98 Å. Those two atoms are 2.73 Å apart. Of the host's other atoms, these have drawn apart: B–N from 1.56 to 2.40 Å.", "atoms_as_element_x_y_z_spin": ["H 0.78 0.79 -0.79 0.34", "H -0.78 -0.79 0.79 0.01", "N -1.36 -1.35 1.35 0.02", "B 0.02 0.03 -0.04 0.14", "B -0.34 1.57 -1.57 0.01", "B 1.56 -0.33 -1.57 0.01", "B 1.56 1.57 0.33 0.01", "N 0.61 0.61 -2.46 0.06", "N 0.61 2.46 -0.61 0.06", "N 2.45 0.61 -0.61 0.06", "B -0.32 -2.16 2.16 0.00", "B -2.17 -0.32 2.16 0.00", "B -2.17 -2.16 0.31 0.00", "N -1.21 0.64 -0.64 0.04", "N 0.63 -1.21 -0.64 0.04", "N 0.63 0.64 1.20 0.04"]}, "spin_on_all_atoms_by_element": {"HSE06": {"B": 0.25, "H": 0.35, "N": 0.4}, "DD-PBE0": {"B": 0.25, "H": 0.35, "N": 0.4}, "r²SCAN": {"B": 0.26, "H": 0.34, "N": 0.41}, "PBEsol": {"B": 0.28, "H": 0.32, "N": 0.4}}, "isotopes": {"¹H": {"I": "1/2", "γ/2π_MHz/T": 42.577, "natural_abundance_percent": 99.9885, "tests_on_radicals": {"with s-like spin": {"all_electron_a_in_HSE06_MHz": 1440, "VASP's_error_percent": {"HSE06": 0, "r²SCAN": 1, "PBEsol": 0}}}}, "¹¹B": {"I": "3/2", "γ/2π_MHz/T": 13.663, "Q_barn": 0.04059, "natural_abundance_percent": 80.1, "tests_on_radicals": {"with s-like spin": {"all_electron_a_in_HSE06_MHz": 375, "VASP's_error_percent": {"HSE06": 1, "r²SCAN": 2, "PBEsol": 4}}, "with pure p spin": {"all_electron_a_in_HSE06_MHz": -22.0, "VASP's_error_percent": {"HSE06": 99, "r²SCAN": -81, "PBEsol": 5}}, "VASP's_error_in_b_in_HSE06_percent": 2}}, "¹⁴N": {"I": "1", "γ/2π_MHz/T": 3.078, "Q_barn": 0.02044, "natural_abundance_percent": 99.632, "tests_on_radicals": {"with s-like spin": {"all_electron_a_in_HSE06_MHz": 127, "VASP's_error_percent": {"HSE06": 2, "r²SCAN": 13, "PBEsol": 5}}, "with pure p spin": {"all_electron_a_in_HSE06_MHz": 26.2, "VASP's_error_percent": {"HSE06": 6, "r²SCAN": 67, "PBEsol": 22}}, "VASP's_error_in_b_in_HSE06_percent": 3}}}, "about_the_shells": "No symmetry was imposed on the runs. The approximate point group has those of the crystal's operations that keep the nearby atoms within 0.07 Å (0.2 Å in a flexible network, if its bonds match), and the main spins and their couplings within 15%, in HSE06 or on a mesh if one was run. Spins and tensors are averaged over it, since the supercell and its k-point often have less symmetry than the defect. Where they split like nuclei by more than that, the group found is too low. A shell is the nuclei of one element that lie about as far from the defect's middle and whose principal values match within about 5% of the largest, by symmetry or by chance. Its values are their mean, and its place, neighbours and axis are those of one of them. Only the defect's own atoms, those with the most spin and the most strongly coupled are given, and none that lies nearly as close to the defect's image in the next cell. The values are for one frozen structure, whose spin can be gathered on fewer atoms than ESR finds. A real centre that hops or tunnels between like distortions shows their average, and one on another of the host's sites may differ.", "approximate_point_group": "C3v", "shells": [{"nucleus": "¹H", "count": 1, "role": "the defect's own and the one with the most spin in HSE06", "place_Å": "0.78 0.79 -0.79", "neighbours": "1 B at 1.31 Å", "spin_on_each_atom": {"HSE06": 0.337, "DD-PBE0": 0.334, "r²SCAN": 0.323, "PBEsol": 0.297}, "spin_in_its_sphere_in_HSE06": {"s": 0.219, "p": 0.014}, "isotropic_a_MHz": {"HSE06": 885, "DD-PBE0": 877, "r²SCAN": 861, "PBEsol": 760}, "axial_b_MHz": {"HSE06": 28.0, "DD-PBE0": 27.8, "r²SCAN": 29.0, "PBEsol": 24.8}, "principal_values_in_HSE06_MHz": [941, 857, 857], "axis_of_b_in_HSE06": "0.58 0.58 -0.58"}, {"nucleus": "¹H", "count": 1, "role": "the defect's own", "place_Å": "-0.78 -0.79 0.79", "from_the_nearest_atom_with_the_most_spin_Å": 2.73, "neighbours": "1 N at 0.98 Å and 1 B at 1.42 Å", "spin_on_each_atom": {"HSE06": 0.015, "DD-PBE0": 0.015, "r²SCAN": 0.017, "PBEsol": 0.018}, "spin_in_its_sphere_in_HSE06": {"s": -0.002, "p": 0.006}, "isotropic_a_MHz": {"HSE06": -10.2, "DD-PBE0": -9.98, "r²SCAN": -10.3, "PBEsol": -4.74}, "axial_b_MHz": {"HSE06": 11.1, "DD-PBE0": 11.1, "r²SCAN": 12.0, "PBEsol": 11.0}, "principal_values_in_HSE06_MHz": [-21.3, -21.3, 11.9], "axis_of_b_in_HSE06": "0.58 0.58 -0.58"}, {"nucleus": "¹¹B", "count": 1, "place_Å": "0.02 0.03 -0.04", "from_the_nearest_atom_with_the_most_spin_Å": 1.31, "neighbours": "2 H at 1.31 to 1.42 Å and 3 N at 1.50 to 1.51 Å", "spin_on_each_atom": {"HSE06": 0.142, "DD-PBE0": 0.142, "r²SCAN": 0.144, "PBEsol": 0.139}, "spin_in_its_sphere_in_HSE06": {"s": 0.015, "p": 0.169}, "isotropic_a_MHz": {"HSE06": 39.9, "DD-PBE0": 39.8, "r²SCAN": 66.1, "PBEsol": 34.0}, "core's_part_of_a_in_HSE06_MHz": -30.1, "axial_b_MHz": {"HSE06": 26.1, "DD-PBE0": 26.1, "r²SCAN": 27.1, "PBEsol": 24.7}, "principal_values_in_HSE06_MHz": [92.1, 13.8, 13.8], "axis_of_b_in_HSE06": "0.58 0.58 -0.58", "quadrupole_coupling_eQVzz/h_MHz": {"HSE06": 1.89, "DD-PBE0": 1.86, "r²SCAN": 1.78, "PBEsol": 1.54}, "η_in_HSE06": 0.0}, {"nucleus": "¹¹B", "count": 3, "place_Å": "1.56 1.57 0.33", "from_the_nearest_atom_with_the_most_spin_Å": 1.57, "neighbours": "4 N at 1.51 to 1.61 Å and 1 H at 1.57 Å", "spin_on_each_atom": {"HSE06": 0.007, "DD-PBE0": 0.007, "r²SCAN": 0.006, "PBEsol": 0.012}, "spin_in_its_sphere_in_HSE06": {"s": 0.005, "p": -0.007}, "isotropic_a_MHz": {"HSE06": 29.0, "DD-PBE0": 29.4, "r²SCAN": 27.9, "PBEsol": 32.6}, "core's_part_of_a_in_HSE06_MHz": 2.57, "axial_b_MHz": {"HSE06": 1.3, "DD-PBE0": 1.29, "r²SCAN": 0.97, "PBEsol": 1.38}, "principal_values_in_HSE06_MHz": [31.6, 27.8, 27.6], "axis_of_b_in_HSE06": "0.60 0.60 0.52", "quadrupole_coupling_eQVzz/h_MHz": {"HSE06": -0.71, "DD-PBE0": -0.71, "r²SCAN": -0.73, "PBEsol": -0.67}, "η_in_HSE06": 0.01}, {"nucleus": "¹⁴N", "count": 3, "place_Å": "0.61 2.46 -0.61", "from_the_nearest_atom_with_the_most_spin_Å": 1.68, "neighbours": "4 B at 1.56 to 1.61 Å and 1 H at 1.68 Å", "spin_on_each_atom": {"HSE06": 0.063, "DD-PBE0": 0.063, "r²SCAN": 0.066, "PBEsol": 0.06}, "spin_in_its_sphere_in_HSE06": {"s": 0.006, "p": 0.045}, "isotropic_a_MHz": {"HSE06": 15.6, "DD-PBE0": 15.4, "r²SCAN": 16.2, "PBEsol": 13.0}, "core's_part_of_a_in_HSE06_MHz": -3.34, "axial_b_MHz": {"HSE06": 3.91, "DD-PBE0": 3.9, "r²SCAN": 4.12, "PBEsol": 3.61}, "principal_values_in_HSE06_MHz": [23.5, 11.8, 11.6], "axis_of_b_in_HSE06": "-0.04 1.00 0.04", "quadrupole_coupling_eQVzz/h_MHz": {"HSE06": -0.59, "DD-PBE0": -0.58, "r²SCAN": -0.59, "PBEsol": -0.56}, "η_in_HSE06": 0.28}, {"nucleus": "¹⁴N", "count": 3, "place_Å": "0.63 -1.20 -0.64", "from_the_nearest_atom_with_the_most_spin_Å": 2.01, "neighbours": "4 B at 1.51 to 1.58 Å", "spin_on_each_atom": {"HSE06": 0.036, "DD-PBE0": 0.036, "r²SCAN": 0.034, "PBEsol": 0.038}, "spin_in_its_sphere_in_HSE06": {"s": 0.002, "p": 0.024}, "isotropic_a_MHz": {"HSE06": 5.89, "DD-PBE0": 5.75, "r²SCAN": 7.28, "PBEsol": 4.44}, "core's_part_of_a_in_HSE06_MHz": -1.88, "axial_b_MHz": {"HSE06": 2.72, "DD-PBE0": 2.72, "r²SCAN": 2.73, "PBEsol": 2.61}, "principal_values_in_HSE06_MHz": [11.3, 3.29, 3.05], "axis_of_b_in_HSE06": "0.26 0.93 -0.26", "quadrupole_coupling_eQVzz/h_MHz": {"HSE06": 0.77, "DD-PBE0": 0.77, "r²SCAN": 0.76, "PBEsol": 0.75}, "η_in_HSE06": 0.51}, {"nucleus": "¹⁴N", "count": 1, "place_Å": "-1.36 -1.35 1.35", "from_the_nearest_atom_with_the_most_spin_Å": 3.71, "neighbours": "1 H at 0.98 Å and 3 B at 1.54 Å", "spin_on_each_atom": {"HSE06": 0.018, "DD-PBE0": 0.018, "r²SCAN": 0.018, "PBEsol": 0.018}, "spin_in_its_sphere_in_HSE06": {"s": 0.002, "p": 0.016}, "isotropic_a_MHz": {"HSE06": 5.68, "DD-PBE0": 5.7, "r²SCAN": 6.85, "PBEsol": 6.37}, "core's_part_of_a_in_HSE06_MHz": -1.18, "axial_b_MHz": {"HSE06": 1.36, "DD-PBE0": 1.37, "r²SCAN": 1.41, "PBEsol": 1.35}, "principal_values_in_HSE06_MHz": [8.41, 4.32, 4.32], "axis_of_b_in_HSE06": "0.58 0.58 -0.58", "quadrupole_coupling_eQVzz/h_MHz": {"HSE06": 1.54, "DD-PBE0": 1.52, "r²SCAN": 1.59, "PBEsol": 1.3}, "η_in_HSE06": 0.0}, {"nucleus": "¹⁴N", "count": 3, "place_Å": "2.43 2.43 1.21", "from_the_nearest_atom_with_the_most_spin_Å": 3.07, "neighbours": "4 B at 1.51 to 1.57 Å", "spin_on_each_atom": {"HSE06": 0.013, "DD-PBE0": 0.013, "r²SCAN": 0.014, "PBEsol": 0.013}, "spin_in_its_sphere_in_HSE06": {"s": 0.002, "p": 0.009}, "isotropic_a_MHz": {"HSE06": 6.71, "DD-PBE0": 6.72, "r²SCAN": 7.22, "PBEsol": 7.3}, "core's_part_of_a_in_HSE06_MHz": -0.6, "axial_b_MHz": {"HSE06": 0.84, "DD-PBE0": 0.84, "r²SCAN": 0.88, "PBEsol": 0.81}, "principal_values_in_HSE06_MHz": [8.39, 5.88, 5.86], "axis_of_b_in_HSE06": "0.60 0.60 0.53", "quadrupole_coupling_eQVzz/h_MHz": {"HSE06": 0.11, "DD-PBE0": 0.11, "r²SCAN": 0.11, "PBEsol": 0.1}, "η_in_HSE06": 0.96}], "agreement_between_methods": {"about": "Each is against HSE06. The overlap is 1 − Σ|s − s′|/Σ(|s| + |s′|) over all atoms, and is 1 where their spins are the same. The counts and the mean are over the shells above that have a principal value of 5 MHz or more in HSE06, and the mean is of the changes' sizes, in the principal value whose axis lies nearest to that of HSE06's largest. DD-PBE0 has nearly HSE06's share of exact exchange in this host, so their agreement is little test.", "DD-PBE0": {"overlap_of_the_atoms'_spins": 1.0, "shells_with_the_same_sign_of_a": "8 of 8", "same_strongest_shell": true, "mean_change_in_the_largest_principal_value_percent": 1}, "r²SCAN": {"overlap_of_the_atoms'_spins": 0.98, "shells_with_the_same_sign_of_a": "8 of 8", "same_strongest_shell": true, "mean_change_in_the_largest_principal_value_percent": 10}, "PBEsol": {"overlap_of_the_atoms'_spins": 0.95, "shells_with_the_same_sign_of_a": "8 of 8", "same_strongest_shell": true, "mean_change_in_the_largest_principal_value_percent": 13}}, "host_crystal": {"space_group": "F-43m", "primitive_cell_Å": ["1.8049 -1.8049 0.0000", "-1.8049 0.0000 -1.8049", "1.8049 1.8049 0.0000"], "supercell_matrix": [[-3, 0, 3], [-3, 0, -3], [-3, -6, -3]], "nearest_image_Å": 10.8}, "run_times": ["a rough start in PBEsol or PBEsol+U, an HSE06 relaxation, and the couplings in HSE06 and then in the three other methods, in VASP (218 atoms): 2,556 s on 16 vCPUs (AMD EPYC)."]}